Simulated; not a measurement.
{"formula": "Ta2MoB6", "space_group": "P6/mmm", "property": "a calculation that gave no result", "of": {"calculation": "magnetocrystalline anisotropy", "settings": {"functional": "r2SCAN", "self-consistent": false}}, "method": {"name": "magnetocrystalline anisotropy, for the crystal as relaxed in r²SCAN", "program": "dft"}, "caution": "The crystal's structure or ground state is in some doubt; see the notes after the results.", "structure": {"cell": {"a": 5.296, "c": 3.339}, "sites": [["Ta", "2c", "1/3", "2/3", 0], ["Mo", "1a", 0, 0, 0], ["B", "6k", 0.3324, 0, 0.5]], "relaxed_in": "r²SCAN", "starting_structure": "a calculated one from the Alexandria database"}, "ground_state": {"method": "r²SCAN", "program": "dft", "energy_above_hull_meV_per_atom": 107, "magnetic_order": "antiferromagnetic", "kind_of_order_is_decided_in_this_method": false}, "notes_on_the_results": {"notes": ["The anisotropy is not settled, since the spins' response to spin–orbit coupling could not be solved.", "The remaining notes are on the crystal's structure and ground state.", "The magnetic order is undecided, since the lowest states are too close to rank with confidence. DFT often gives a metal weak moments that the real one lacks, so this one's may not be real."]}, "run_times": {"this_calculation": ["r²SCAN single point with force-theorem magnetic anisotropy, stopped by an error (18 atoms, 240 k-points, spin-polarised): 35 s on 16 vCPUs (AMD EPYC)."]}}